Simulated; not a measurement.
{"formula": "SrAu2", "space_group": "I4_1/amd", "property": "Mössbauer parameters", "of": {"nucleus": "197Au"}, "method": {"name": "r²SCAN", "program": "dft", "known_error": "Those of linear gold(I) were 11 to 38% too small, and those of square-planar gold(III) up to 1.9 mm/s off, most of all where the measured one is near zero."}, "notes": ["Spin–orbit coupling is left out, which can move the gradients at and beside Au. In our tests it moved some heavy elements' by next to nothing, and Bi's in Bi₂Se₃ by over half.", "The line was fitted to shifts from −1.47 to +2.45 mm/s, so one outside that range may be further off."], "values": {"sites": {"Au": {"isomer_shift_mm_per_s": null, "quadrupole_splitting_mm_per_s": 3.41, "Vzz_1e21_V_per_m2": 30.4, "asymmetry": 0.6, "Vzz_axis": "at right angles to c"}}}, "structure": {"origin_choice": 2, "cell": {"a": 4.257, "c": 17.49}, "sites": [["Sr", "4a", 0, 0.75, 0.125], ["Au", "8e", 0, 0.25, 0.2977]], "relaxed_in": "r²SCAN", "starting_structure": "a calculated one from the Alexandria database"}, "ground_state": {"method": "r²SCAN", "program": "dft", "energy_above_hull_meV_per_atom": 32, "magnetic_order": "none"}, "notes_on_the_results": {"notes": ["The parameters are for atoms at rest. Velocities are for the γ ray of 77.3 keV. The splitting has the sign of eQVzz, for the ground level's tabulated quadrupole moment Q of +547 mb (Stone, IAEA, INDC(NDS)-0833, 2021).", "At Au the isomer shift comes out as +5.00 mm/s.", "By Löwdin's projections in the DFT code, Au's d orbitals hold 9.73 electrons, and dxy + dx²−y² − (dxz + dyz)/2 − dz² is −0.02, with z along the axis of Vzz. These counts move charge from anions to cations, so they compare only between sites with like neighbours, and to about 0.03 electron. A positive imbalance makes Vzz more positive, but uneven p orbitals, which aren't counted, often outweigh it.", "The isomer shift is against a source in Pt, from the density at the nucleus by a straight line that is fitted to the measured shifts of 12 sites. It misses those by nearly a fifth of their range, so the shift isn't given as a value.", "The remaining notes are on the crystal's structure and ground state.", "The crystal lies 32 meV per atom above another structure of this formula, a measured one (COD 1510467) in space group Imma."]}, "run_times": {"this_property": ["r²SCAN single point with electric field gradients (6 atoms, 2,700 k-points): 76 s on 4 vCPUs (Intel Xeon).", "r²SCAN single point with electric field gradients on a coarser k-mesh as a check (6 atoms, 1,125 k-points): 12 s on 4 vCPUs (Intel Xeon).", "r²SCAN single point (6 atoms, 512 k-points): 20 s on 4 vCPUs (Intel Xeon).", "Together these used 7.2 vCPU-minutes."]}}